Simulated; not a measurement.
{"formula": "C12H14CuN4O5", "space_group": "C2", "property": "piezoelectric response", "method": {"name": "r²SCAN+rVV10, from the Berry phases and stresses of strained cells, the Born charges and the vibrations at Γ, at 0 K, with those charges from Berry phases, and with the electronic permittivity in HSE06, in its magnetic order", "program": "dft", "known_error": "In our tests of r²SCAN on three crystals like wurtzite, d₃₃ was 2 to 20% from the measured one, and a soft crystal's coefficients, or those whose electrons' and atoms' parts largely cancel, can be much further off; none of those tests was on a magnet."}, "notes": ["Perturbation theory here doesn't take r²SCAN with spin, so the electronic permittivity, on which k² and g rest in part, is HSE06's. In our tests HSE06's electronic permittivity was 5% below the measured one in MnO, and 7 to 25% below PBEsol+U's in four oxides. The H nuclei's zero-point motion is left out, and can change the response greatly where a hydrogen bond is short or a group of atoms turns easily.", "The coefficients are the independent ones of one domain, in Voigt's notation, with x along a and y in the plane of a and b. e is for a held strain, and d for a free crystal. Both change sign in the inverted crystal.", "The remaining notes are on the crystal's structure and ground state.", "r²SCAN binds monovalent Cu in oxides too weakly against divalent Cu and the metal, by about 0.1 eV for each Cu atom in our test against measurement. So it makes Cu₂O unstable against CuO and Cu, though the real one is stable.", "Without a U, the gap in r²SCAN+rVV10 of a compound with moments on an open d shell can be several times too narrow.", "r²SCAN+rVV10 can choose the wrong magnetic order, or give one to a crystal that really has none."], "caution": "Some of these results are doubtful; see the notes after them.", "values": {"largest_longitudinal_e_C_per_m2": 0.13, "largest_longitudinal_d_pC_per_N": null, "largest_shear_d_pC_per_N": null, "size_of_hydrostatic_d_pC_per_N": null, "largest_longitudinal_g_mV_m_per_N": null, "largest_thickness_coupling_k2_percent": 1.7, "largest_shear_thickness_coupling_k2_percent": null, "largest_clamped_film_e31f_C_per_m2": 0.19, "largest_harvesting_figure_GPa": 1.1, "e_C_per_m2": {"e14": 0.05, "e16": 0.05, "e21": 0.03, "e22": -0.13, "e23": -0.03, "e25": 0.04, "e34": -0.03, "e36": 0.04}, "d_pC_per_N": null, "elastic_constants_GPa": {"C11": 52.4, "C12": 28.8, "C13": 24.4, "C22": 28.8, "C23": 24.1, "C33": 59.9, "C44": 10.0, "C55": 13.5, "C66": 8.7, "C15": 10.3, "C25": 4.2, "C35": -9.0, "C46": -0.8}}, "structure": {"cell": {"a": 16.596, "b": 6.108, "c": 6.791, "beta": 107.47}, "sites": [["Cu", "2a", 0, 0.0114, 0], ["C", "4c", 0.0052, 0.8362, 0.3897], ["C", "4c", 0.1588, 0.7835, 0.0741], ["C", "4c", 0.1732, 0.1149, 0.2432], ["C", "4c", 0.2029, 0.3912, 0.7129], ["C", "4c", 0.2416, 0.5832, 0.6679], ["C", "4c", 0.2432, 0.7377, 0.156], ["O", "2a", 0, 0.3767, 0], ["O", "4c", 0.0122, 0.012, 0.7129], ["O", "4c", 0.0286, 0.6616, 0.3305], ["N", "4c", 0.1197, 0.3572, 0.6368], ["N", "4c", 0.1228, 0.9699, 0.1138], ["H", "4c", 0.0082, 0.4734, 0.1185], ["H", "4c", 0.0826, 0.4661, 0.5364], ["H", "4c", 0.0916, 0.2222, 0.673], ["H", "4c", 0.1171, 0.6672, 0.972], ["H", "4c", 0.1427, 0.2625, 0.2731], ["H", "4c", 0.2042, 0.7073, 0.5667], ["H", "4c", 0.2319, 0.0846, 0.8814]], "relaxed_in": "r²SCAN+rVV10", "starting_structure": "a measured one from the Crystallography Open Database"}, "ground_state": {"method": "r²SCAN+rVV10", "program": "dft", "energy_above_hull_meV_per_atom": 169, "magnetic_order": "antiferromagnetic"}, "notes_on_the_results": {"notes": ["Strain coefficients, for a free crystal, as calculated but too unsure to count: d₁₄ = 5.5, d₁₆ = 6.7, d₂₁ = 5.3, d₂₂ = −13.7, d₂₃ = 3.8, d₂₅ = 5.8, d₃₄ = −2.7 and d₃₆ = 4.5 pC/N.", "The longitudinal e is largest in size along b, at −0.13 C/m². Of that, −0.11 comes from the electrons with the atoms held, and −0.02 from the atoms' shifts.", "A plate's most nearly longitudinal thickness vibration has a coupling k² of up to 1.7%, with the plate's normal along b. Along it, the static permittivity with the cell held is 3.7, and the stiffness against stretching is 29 GPa. A shear thickness vibration's k² is too unsure to count as a result, since a small error in the forces would change it by more than a quarter.", "In a film that its substrate holds in the plane, the transverse coefficient e₃₁,f, which is the charge on its faces for a stretch in the plane, is up to 0.19 C/m² in size, with the film's normal along b. With that normal, e₃₁,f is +0.19 C/m² for a stretch along (x, y, z) = (0.88, 0.00, 0.47), against +0.05 for one across that. Of the +0.19, +0.18 comes from the electrons with the atoms held, and +0.01 from the atoms' shifts. The harvesting figure e₃₁,f²/ε is up to 1.1 GPa, with the normal along b, where the film's relative permittivity is 3.7.", "The strain coefficients d are too unsure to count one by one, since together they would change by more than a quarter with C₁₁, C₂₂, … C₆₆ each 1 GPa stiffer and the vibrations stiffer by their likely error. Most of that change comes from the vibrations, the lowest of which is at 76 cm⁻¹. So stiffened, the largest longitudinal d would be 8.8 pC/N, a plate's largest voltage coefficient g would be 264 mV m/N and the largest shear coefficient would be 11.4 pC/N. The hydrostatic coefficient is too unsure to count as a result, since a small error in the forces would change it by more than a quarter. The least principal strain coefficient for a field along the polar axis is too unsure to count as a result, since a small error in the forces would change it by more than a quarter.", "Those oversensitive figures came out as follows: the shear k² 4.3%, the largest longitudinal d 13.7 pC/N, a plate's largest g 395.8 mV m/N, the largest shear coefficient 18.2 pC/N, the hydrostatic coefficient 4.6 pC/N and the least principal strain coefficient −7.6 pC/N.", "For comparison, the crystal was relaxed again and calculated wholly in PBEsol, with a U of 7 eV on Cu, without dispersion forces. Its volume there is 2.4% larger. Its gap on the k-mesh is then 1.47 eV. That gives a largest longitudinal e of 0.11 C/m² and d of 11.0 pC/N, though a small error in the forces would change that d by more than a quarter. That relaxation, and any run in PBEsol with phonons or Berry phases, count in this record's times, but not in its values."]}, "run_times": {"this_property": ["r²SCAN+rVV10 finite-difference Γ-point phonons with their ground state (72 atoms, 30 k-points, spin-polarised): 56 min on 16 vCPUs (AMD EPYC).", "r²SCAN+rVV10 single point with Berry-phase polarisation, 118 runs (72 atoms, spin-polarised): from 47 s (108 k-points) to 5.8 min (75 k-points) on 16 vCPUs, summing to 3.9 h.", "HSE06 single point (72 atoms, 9 k-points, spin-polarised): 80 s on 16 vCPUs (AMD EPYC).", "HSE06 DFPT permittivity and Born charges with their ground state (72 atoms, 9 k-points, further k-points of its own for the field's response, spin-polarised): 5.2 min on 32 vCPUs (AMD EPYC).", "PBEsol+U single point, 2 runs (72 atoms, 25 k-points, spin-polarised): 20 to 30 s each on 16 vCPUs (AMD EPYC).", "PBEsol+U search for the lowest filling of the orbitals (72 atoms, 9 k-points, spin-polarised, light settings): 20 s on 16 vCPUs (AMD EPYC).", "PBEsol+U relaxation, 2 runs (72 atoms, spin-polarised): 81 s (72 k-points, 2 steps) and 3.3 min (25 k-points, 11 steps) on 16 vCPUs (AMD EPYC).", "PBEsol+U single point with band energies, 2 runs (72 atoms, 72 k-points, spin-polarised): 97 s (bands at 41 k-points) and 2.1 min (bands at 56 k-points) on 16 vCPUs (AMD EPYC).", "PBEsol+U DFPT Γ-point phonons, permittivity and Born charges with their ground state (72 atoms, 36 k-points, further k-points of its own for the field's response, spin-polarised): 32 min on 16 vCPUs (AMD EPYC).", "PBEsol+U single point with Berry-phase polarisation, 9 runs (72 atoms, 108 k-points, spin-polarised): 70 s to 4.3 min each on 16 vCPUs, summing to 19 min.", "Together these used 96 vCPU-hours."]}}